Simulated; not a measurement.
{"formula": "YMn2P2", "space_group": "I4/mmm", "property": "plasma frequency and Fermi velocity", "method": {"name": "r²SCAN", "program": "The DFT code and BoltzTraP2 26.3.1", "known_error": "In our tests on 28 metals, its plasma frequencies missed the measured ones by 13% in the median and were mostly too high, most of all in the magnets Fe and FeSn, at 1.7 and 2.6 times the measured."}, "notes": ["BoltzTraP2 interpolated the bands from 1006 irreducible k-points. The sums over the Fermi surface are at 300 K, without spin–orbit coupling, averaged over magnetic domains. The plasma frequency is Drude's, unscreened. All electrons are taken to have one mean free path λ, which isn't calculated. Correlations that make electrons heavier are left out.", "These are the figures of the magnetic order that is given, and can change much with that order.", "The remaining notes are on the crystal's structure and ground state.", "A non-collinear magnetic order, of which none was calculated, may be lower.", "r²SCAN can give a metal moments that are too large, or that the real one lacks, and can choose the wrong order."], "caution": "The crystal's structure or ground state is in some doubt; see the notes after the results.", "structure": {"cell": {"a": 3.79, "c": 11.211}, "sites": [["Y", "2a", 0, 0, 0], ["Mn", "4d", 0, 0.5, 0.25], ["P", "4e", 0, 0, 0.3736]], "relaxed_in": "r²SCAN", "starting_structure": "a calculated one from the Alexandria database"}, "values": {"plasma_frequency_eV": 2.41, "rms_fermi_velocity_1e5_m_per_s": 2.56, "resistivity_times_mean_free_path_1e-16_ohm_m2": 23.8, "lowest_plasma_frequency_eV": 2.38, "highest_plasma_frequency_eV": 2.47, "resistivity_times_mean_free_path_along_best_axis_1e-16_ohm_m2": 22.0, "resistivity_times_mean_free_path_along_worst_axis_1e-16_ohm_m2": 24.8}, "ground_state": {"method": "r²SCAN", "program": "dft", "energy_above_hull_meV_per_atom": 152, "magnetic_order": "antiferromagnetic"}, "notes_on_the_results": {"notes": ["The plasma frequency is 2.38 eV in the ab plane and 2.47 along c, with a root mean square of 2.41. On their own k-mesh, these sums have 0.54 states per eV and atom at the Fermi level.", "The resistivity times λ is 24.8 × 10⁻¹⁶ Ω m² in the ab plane and 22.0 along c, with a harmonic mean of 23.8.", "The remaining notes are on the crystal's structure and ground state.", "In its magnetic order, a distortion strains the crystal by up to 2.6% and shifts atoms by up to 0.06 Å, which is averaged out in the structure that is given."]}, "run_times": {"this_property": ["r²SCAN single point with band energies, 6 runs (10 atoms, 648 k-points, spin-polarised): from 19 s (bands at 137 k-points) to 32 s (bands at 320 k-points) on 16 vCPUs (AMD EPYC), summing to 2.6 min.", "BoltzTraP2, band interpolation and Boltzmann transport, 3 runs (10 atoms, 10 bands): from 4 s (137 irreducible k-points) to 6 s (1,006 irreducible k-points) on 4 vCPUs (AMD EPYC), summing to 15 s.", "Together these used 42 vCPU-minutes."]}}